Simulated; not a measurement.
{"formula": "La3TcO6(BO3)", "space_group": "P6_3", "property": "band gap", "method": {"name": "HSE06, without phonons or spin–orbit coupling", "program": "dft", "known_error": "In our one test on a magnet of a 4d or 5d metal HSE06's gap was about 2 eV wider than the measured one, and in 44 magnetic insulators of 3d metals it missed by 0.7 eV on average."}, "notes": ["Whether the gap is direct is judged in the zone of the magnetic cell, which is twice as large as the crystal's primitive cell and folds its bands.", "An atomic sphere holds only a third to three quarters of a 4d or 5d ion's spin.", "The remaining notes are on the crystal's structure and ground state.", "r²SCAN can choose the wrong magnetic order, or give one to a crystal that really has none."], "values": {"band_gap_eV": 2.48, "gap_type": "indirect", "least_direct_gap_eV": 2.55, "sizes_of_the_largest_moments_within_atomic_spheres_μB": {"Tc": 0.58}}, "structure": {"cell": {"a": 8.799, "c": 5.48}, "sites": [["La", "6c", 0.0927, 0.3724, 0], ["Tc", "2b", "1/3", "2/3", 0.4911], ["B", "2a", 0, 0, 0.3627], ["O", "6c", 0.0432, 0.1744, 0.3676], ["O", "6c", 0.154, 0.6388, 0.2656], ["O", "6c", 0.1635, 0.6582, 0.7148]], "relaxed_in": "r²SCAN", "starting_structure": "a guess, made by putting other elements into another crystal's structure, and relaxing or resizing it with learned potentials"}, "ground_state": {"method": "r²SCAN", "program": "dft", "energy_above_hull_meV_per_atom": 0, "band_gap_eV": 1.1, "magnetic_order": "antiferromagnetic"}, "run_times": {"this_property": ["HSE06 single point with band energies (56 atoms, 2×2×2 k-mesh, bands at 2 k-points, spin-polarised): 2.8 min on 32 vCPUs (Intel Xeon)."]}}